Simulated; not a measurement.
{"formula": "Tl3BSe3", "space_group": "P2_1/m", "property": "point defect", "of": {"defect": "interstitial B"}, "method": {"name": "HSE06 supercell at one k-point, with the atoms held where r²SCAN+rVV10 left them after a search in PBEsol, and corrected for its size", "program": "VASP 6.6.1, with our DFT code for the band gap and the permittivities, our DFT code for the step to the valence-band top, and pydefect 0.10.1 for the correction", "known_error": "This sort of defect wasn't checked systematically, but donors' levels deeper than 0.1 eV were 0.3 eV from measured ones on average, and anion vacancies' 0.5 eV. Any check of this hybrid's levels against measurement, here or in the notes, used r²SCAN's step from the supercell's highest filled level to the valence-band top. None was repeated with the hybrid's own step, which is used here. That step is calculated in our DFT code, and is taken to be the same in VASP."}, "notes": ["Each charge's spin was chosen at a k-point that splits degenerate levels, and in PBEsol unless another came close there, so a higher one may be the true one. Only its likeliest places were calculated, so a lower one may have been missed. Only the nearest neighbours are listed, so longer bonds may be left out.", "The remaining notes are on the crystal's structure and ground state.", "Without spin–orbit coupling, a narrow gap in r²SCAN+rVV10 of a compound of Sb, Te, Hg or Tl can be too wide as well as too narrow.", "With spin–orbit coupling a gap in r²SCAN+rVV10 is usually too narrow, so it needn't be nearer the real one than the gap without."], "caution": "Some of these results are doubtful; see the notes after them.", "values": {"host_band_gap_eV": 1.23, "stable_charges": [3, 2, 1, 0, -1], "further_charges_may_be_stable": true, "transition_levels": [{"charges": "+3/+2", "above_valence_band_eV": 0.3, "below_conduction_band_eV": 0.94}, {"charges": "+2/+1", "above_valence_band_eV": 0.31, "below_conduction_band_eV": 0.92}, {"charges": "+1/0", "above_valence_band_eV": 0.64, "below_conduction_band_eV": 0.6}, {"charges": "0/-1", "above_valence_band_eV": 0.88, "below_conduction_band_eV": 0.35}]}, "structure": {"cell": {"a": 5.546, "b": 10.098, "c": 6.832, "beta": 97.01}, "sites": [["Tl", "2e", 0.1921, 0.25, 0.0201], ["Tl", "4f", 0.2679, 0.5571, 0.6672], ["B", "2e", 0.6071, 0.25, 0.7389], ["Se", "2e", 0.3106, 0.25, 0.5519], ["Se", "4f", 0.2456, 0.5822, 0.1669]], "relaxed_in": "r²SCAN+rVV10", "starting_structure": "a measured one from the Crystallography Open Database"}, "ground_state": {"method": "r²SCAN+rVV10", "program": "our DFT code", "energy_above_hull_meV_per_atom": 0, "magnetic_order": "none"}, "notes_on_the_results": {"notes": ["Charges from +3 to −1 were calculated, in a supercell of 56 atoms whose images lie 12.2 Å apart. There, at one mean-value k-point, away from Γ, VASP relaxed about 27 defect structures with PBEsol, and then, with r²SCAN+rVV10, the best at each charge that the defect held. A relaxation stops, often at its first step in the second functional, once it is predicted to gain under 4 meV more in the first or 8 meV in the second, and that gain is counted. One that runs out of steps may have up to 50 meV left. The size correction (after Kumagai and Oba) uses a static permittivity of 22 to 32 by axis.", "VASP then ran HSE06 on six of the defect's structures and on the perfect cell, with the atoms held. Those are the states that were stable in r²SCAN or might become so, and the hybrid hasn't tested any other charge. The valence-band top is the perfect cell's highest level, moved by HSE06's own step from its k-point to the true top, and the gap of 1.2 eV is HSE06's by our DFT code. These values leave out spin–orbit coupling, which narrows the ground state's gap by 0.14 eV. The step from the perfect cell's highest filled level to the valence-band top is 0.36 eV, by two HSE06 runs in our DFT code on r²SCAN+rVV10's structures: the perfect supercell at its one k-point, and the crystal's own cell on a k-mesh. Having only one k-point shifts that level, usually downwards through the exact exchange, and counting the step from it cancels that error.", "As the Fermi level rises through the gap, the defect's charge goes from +3 to +2, then +1, then 0, then −1. (+3/+2) lies 0.30 eV above the valence-band top and 0.94 eV below the conduction-band bottom. (+2/+1) lies 0.31 eV above the valence-band top and 0.92 eV below the conduction-band bottom. (+1/0) lies 0.64 eV above the valence-band top and 0.60 eV below the conduction-band bottom. (0/−1) lies 0.88 eV above the valence-band top and 0.35 eV below the conduction-band bottom.", "At a charge of +3, it has 3 Se at 1.99 Å and 1 B at 2.23 Å, and one Tl atom has moved 1.1 Å away from it. At a charge of +2, with one unpaired electron and 75% of the atoms' spin on two B and two Se, it has 1 B at 1.76 Å and 3 Se at 2.00 to 2.05 Å, and one Tl atom has moved 0.9 Å away from it. At a charge of +1, it has 1 B at 1.60 Å and 1 Se at 1.76 Å, and one Se atom has moved 1.1 Å away from it. At a charge of 0, with one unpaired electron and 36% of the atoms' spin on one B, it has 1 B at 1.62 Å and 1 Se at 1.87 Å. At a charge of −1, it has 1 B at 1.63 Å and 1 Se at 1.92 Å.", "That near the valence-band top, and at so high a charge, (+3/+2) may not lie in the gap at all, given the error of the correction for the cell's size.", "The charge +2 is stable by only 0.01 eV, which is within this method's error, so it may not be stable at all.", "The search started with this B in the crystal's open spaces, in a bond, and sharing a site with an atom of each element, though the outermost charges may have begun only in the open spaces. Where that left a charge with several likely forms, r²SCAN+rVV10 relaxed each, and chose among them. At +2 the hybrid was also run on a form or spin that lay a little higher, and took the lower by its own energies. A lower form that none of the starts leads to isn't ruled out."]}, "run_times": {"this_property": ["Our DFT code, r²SCAN single point (14 atoms, 24 k-points): 13 s on 4 vCPUs (AMD EPYC).", "Our DFT code, r²SCAN single point (14 atoms, 108 k-points): 11 s on 16 vCPUs (AMD EPYC).", "Our DFT code, r²SCAN single point with band energies, 3 runs (14 atoms, 24 k-points): from 10 s (bands at 57 k-points) to 13 s (bands at 78 k-points) on 16 vCPUs (AMD EPYC), summing to 33 s.", "Our DFT code, HSE06 single point with band energies (14 atoms, 40 k-points, bands at 5 k-points): 4.2 min on 16 vCPUs (AMD EPYC).", "Our DFT code, r²SCAN single point with band energies (14 atoms, 72 k-points, bands at 4 k-points): 17 s on 4 vCPUs (AMD EPYC).", "Our DFT code, r²SCAN DFPT Γ-point phonons, permittivity and Born charges with their ground state (14 atoms, 60 k-points, further k-points of its own for the field's response): 2.7 min on 16 vCPUs (AMD EPYC).", "pydefect, finite-size charge corrections, 40 runs: 2 to 4 s each on 4 vCPUs, summing to 99 s.", "Our DFT code, HSE06 single point of the perfect supercell for the step to the valence-band top (56 atoms, 1 k-point): 49 s on 16 vCPUs (Intel Xeon).", "Our DFT code, HSE06 single point with band edges for the step to the valence-band top (14 atoms, 60 k-points): 72 s on 16 vCPUs (Intel Xeon).", "Its runs, timed or not, include those on the perfect crystal, and the semilocal search for the defect's structures."]}}